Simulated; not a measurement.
{"formula": "Cu2Au3Ge", "space_group": "P4/mmm", "property": "plasma frequency and Fermi velocity", "method": {"name": "r²SCAN", "program": "The DFT code and BoltzTraP2 26.3.1", "known_error": "In our tests on 28 metals, its plasma frequencies missed the measured ones by 13% in the median and were mostly too high, most of all in the magnets Fe and FeSn, at 1.7 and 2.6 times the measured."}, "notes": ["BoltzTraP2 interpolated the bands from 510 irreducible k-points. The sums over the Fermi surface are at 300 K, without spin–orbit coupling. The plasma frequency is Drude's, unscreened. All electrons are taken to have one mean free path λ, which isn't calculated. Correlations that make electrons heavier are left out."], "values": {"plasma_frequency_eV": 6.74, "rms_fermi_velocity_1e5_m_per_s": 10.0, "resistivity_times_mean_free_path_1e-16_ohm_m2": 11.3, "lowest_plasma_frequency_eV": 6.74, "highest_plasma_frequency_eV": 6.75, "resistivity_times_mean_free_path_along_best_axis_1e-16_ohm_m2": 10.9, "resistivity_times_mean_free_path_along_worst_axis_1e-16_ohm_m2": 12.2}, "structure": {"cell": {"a": 2.899, "c": 11.257}, "sites": [["Cu", "2g", 0, 0, 0.1533], ["Au", "1c", 0.5, 0.5, 0], ["Au", "2h", 0.5, 0.5, 0.3074], ["Ge", "1b", 0, 0, 0.5]], "relaxed_in": "r²SCAN", "starting_structure": "a calculated one from the Alexandria database"}, "ground_state": {"method": "r²SCAN", "program": "dft", "energy_above_hull_meV_per_atom": 105, "magnetic_order": "none"}, "notes_on_the_results": {"notes": ["The plasma frequency is 6.74 eV in the ab plane and 6.75 along c, with a root mean square of 6.74. On their own k-mesh, these sums have 0.27 states per eV and atom at the Fermi level.", "The resistivity times λ is 10.9 × 10⁻¹⁶ Ω m² in the ab plane and 12.2 along c, with a harmonic mean of 11.3."]}, "run_times": {"this_property": ["r²SCAN single point with band energies, 4 runs (6 atoms, 484 k-points): from 13 s (bands at 84 k-points) to 26 s (bands at 320 k-points) on 4 vCPUs (AMD EPYC), summing to 84 s.", "r²SCAN single point with band energies (6 atoms, 484 k-points, bands at 510 k-points): 10 s on 16 vCPUs (AMD EPYC).", "BoltzTraP2, band interpolation and Boltzmann transport, 3 runs (6 atoms, 4 bands): from 9 s (207 irreducible k-points) to 13 s (510 irreducible k-points) on 4 vCPUs (AMD EPYC), summing to 34 s.", "Together these used 11 vCPU-minutes."]}}